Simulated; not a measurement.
{"formula": "Ba8RhN2", "space_group": "C2/m", "property": "Bader charges", "method": {"name": "r²SCAN+rVV10, with Bader's analysis of the density", "program": "our DFT code", "known_error": "In our tests on over 100 crystals, our DFT code's and VASP's mean charges of an element differed by 0.01 e in the median, and by about 0.3 e at most, in perchlorates, where our DFT code's match a calculation with all the electrons."}, "notes": ["Sites are numbered by element in the order of the structure's list, and are given only where an element's atoms differ by 0.05 e or more.", "A Bader charge is not an oxidation state: in a salt it's usually smaller, and in an alloy it also counts how the atoms share the space.", "Our own script averages the atoms' charges, and gives any maximum of the density on a bond between two like atoms of a non-metal or metalloid to those atoms.", "The remaining notes are on the crystal's structure and ground state.", "r²SCAN+rVV10 can give a metal moments that are too large, or that the real one lacks, and can choose the wrong order."], "caution": "Some of these results are doubtful; see the notes after them.", "structure": {"cell": {"a": 14.226, "b": 10.661, "c": 7.115, "beta": 90.07}, "sites": [["Ba", "4i", 0.1795, 0, 0.2746], ["Ba", "4i", 0.3617, 0, 0.7207], ["Ba", "8j", 0.1083, 0.1804, 0.7638], ["Rh", "2a", 0, 0, 0], ["N", "4i", 0.1988, 0, 0.6231]], "relaxed_in": "r²SCAN+rVV10", "starting_structure": "a calculated one from the Alexandria database"}, "values": {"mean_charges_e": null}, "ground_state": {"method": "r²SCAN+rVV10", "program": "our DFT code", "energy_above_hull_meV_per_atom": 75, "magnetic_order": "ferromagnetic"}, "notes_on_the_results": {"notes": ["A run for this analysis departs from the ground state's: a moment differs by 0.59 μB. So one of the two isn't converged, or they are in different states. For that reason its figures, which follow, don't count as the crystal's values.", "Bader charges, in e, as each element's mean: Ba +0.69, Rh −1.84 and N −1.84.", "Where an element's atoms differ, their charges by site are: Ba1 +0.80, Ba2 +0.66 and Ba3 +0.65.", "The atoms' regions have mean volumes, in Å³, of: Ba 55.5, Rh 45.4 and N 25.3.", "The remaining notes are on the crystal's structure and ground state.", "A distortion to a lower symmetry shifts atoms by up to 0.05 Å, which is averaged out in the structure that is given."]}, "run_times": {"this_property": ["Our DFT code, r²SCAN+rVV10 single point with Bader charges (11 atoms, 192 k-points, spin-polarised): 8.7 min on 16 vCPUs (AMD EPYC)."]}}